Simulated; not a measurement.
{"material": "amorphous SiO₂/largely crystalline HfO₂ with an oxide layer of 75% Mg and 25% Sc", "family": "dipole layers between amorphous silica and largely crystalline hafnia", "design": {"dopant": "Mg", "codopant": "Sc", "share": 25}, "added_cations_1e14_per_cm2": {"Mg": 5.44, "Sc": 1.81}, "method": "Learned potentials made this structure. NEP89 quenched the two films, and PET-MAD relaxed them, and then, with every mass set to 25 u, melted the middle of the stack at 5000 K, held it at 3200 K for 4.5 ps, cooled it to 1400 K in 9 ps and then to 100 K, and relaxed it. r²SCAN at 500 eV (PAW, Γ point, dipole correction) then relaxed it for up to 12 steps, towards 0.12 eV/Å. Atoms tagged 0 stayed where the potentials put them, and those tagged 2 moved as one body. The undoped stacks' and crystalline oxides' values were calculated beforehand in the DFT code, with the same PAW files. A threshold shift is the vacuum step of a blank, which is the same stack with a layer of HfO₂, less this stack's.", "check_against_measurements": "This method missed its check: for six elements, differences between mean shifts were 0.32 V off, where 0.25 was allowed and predicting no change gives 0.44. That supports a large change's direction, and not its size. The other quantities are unchecked. Measured with Sc alone, in other stacks: −0.05 V for a whole film of its oxide, with fixed charge taken out (Adachi et al., ECS Transactions 11(4), 157, 2007).", "limits": "There is no silicon channel, gate metal or fixed charge, and the layer was put at the interface by hand. The potentials have no explicit long-range electrostatics. PET-MAD's energies favour large dipoles more than r²SCAN's do, so it probably exaggerates differences between layers. The slab's free faces can set its gap. The melt's height is fixed by an assumed volume for each oxide, which the added thickness mostly repeats.", "note": "This is one small glass. Its step scatters from glass to glass by 0.6 to 1.2 V, depending on the layer, so only the mean of many is a prediction. A state's shares are as the DFT code divides it among the atoms, and another division would give other shares.", "zero_of_the_shifts": "The blank only adds HfO₂ to HfO₂, which should shift nothing, yet its vacuum step lies 0.26 ± 0.05 V from that of the stack with no layer, for an unknown cause. So the zero of these shifts is unsure by about that much, and those from the blank were mostly more negative than the measured ones.", "threshold_shift_of_all_cells_V": {"mean": -0.385, "standard_error": 0.079, "cells": 128, "mean_from_the_stack_with_no_layer": -0.121}, "r2SCAN": {"vacuum_step_hafnia_less_silica_eV": -1.512, "slab_gap_eV": 3.893, "highest_filled_state_shares": {"Si": 0.03, "O": 0.95, "Hf": 0.0, "Sc": 0.0, "Mg": 0.02}, "lowest_empty_state_shares": {"Si": 0.0, "O": 0.4, "Hf": 0.6, "Sc": 0.0, "Mg": 0.0}, "threshold_shift_V": -0.114, "largest_force_left_eV_per_angstrom": 0.063, "dopants": {"Mg": {"effective_coordination_number": 3.93, "oxygen_bond_angstrom": 1.994, "share_of_its_oxygens_on_Si": 0.68, "share_of_its_oxygens_on_Hf": 0.52}, "Sc": {"effective_coordination_number": 4.87, "oxygen_bond_angstrom": 2.079, "share_of_its_oxygens_on_Si": 0.3, "share_of_its_oxygens_on_Hf": 0.7}}, "Si_O_Si_bridges": 40, "oxygens_on_one_Si": 16, "O_O_bonds": 0}, "structure_from_the_learned_potentials": {"cell_angstrom": [10.5, 10.5, 28.0], "elements": "Si Si O O Si O O Si O Si Si Si O O O O Si Si O O O O Si O O O O O Si O Si O O O O O Si O Si O Si O O O O O O O O O Si O Si Si Si Si O Si O O O O O Si Si O O O O O O Si O O O O O O Hf O O O O O Hf O O Hf O Hf O O Hf O O O Hf Hf O Hf Hf O O Hf O O O O Hf Hf O Hf Hf Hf O O O O Hf O O O O O O O Hf O Hf Hf O O Hf O O O O Hf Hf Hf O Hf O O Sc O O O Mg Sc O O Mg O Mg O Mg O O Mg Mg", "tags": "10011110111001011101001010100101101010011100011111101000111000010011101011221221211222222111112112122221121222212121111222111111212221212121112211111111111111111", "positions_angstrom": [[9.285, 8.23, 15.499], [10.06, 7.42, 6.17], [2.42, 7.739, 7.308], [3.559, 8.06, 9.636], [1.351, 1.543, 14.349], [0.573, 3.503, 9.176], [6.233, 5.64, 10.052], [6.4, 3.985, 6.716], [8.212, 1.252, 10.144], [3.04, 3.886, 11.383], [9.068, 0.958, 11.479], [7.18, 6.887, 5.864], [9.618, 8.591, 7.222], [3.989, 3.933, 12.686], [2.889, 2.609, 8.232], [0.401, 9.198, 9.145], [1.454, 1.254, 11.557], [7.222, 4.465, 9.524], [6.654, 5.325, 5.774], [0.319, 4.434, 15.691], [2.307, 5.9, 5.513], [6.117, 7.909, 5.133], [6.063, 6.278, 11.562], [0.992, 3.598, 6.706], [3.836, 4.223, 9.995], [8.722, 7.001, 5.304], [9.777, 7.33, 10.454], [6.251, 1.048, 8.28], [8.091, 9.01, 7.586], [4.622, 6.981, 11.733], [3.432, 8.661, 8.158], [1.783, 0.17, 10.471], [6.564, 9.322, 12.522], [0.709, 1.144, 8.154], [5.696, 0.829, 10.937], [4.889, 4.062, 7.286], [8.934, 6.252, 11.276], [2.571, 5.163, 7.987], [4.986, 8.916, 5.758], [9.641, 5.632, 12.625], [1.405, 10.43, 8.924], [0.272, 1.239, 15.471], [0.806, 8.001, 5.266], [0.138, 6.085, 6.931], [6.625, 2.439, 6.135], [5.125, 3.669, 15.186], [6.532, 3.1, 10.008], [7.568, 7.004, 11.699], [1.329, 0.503, 13.017], [8.66, 4.868, 10.347], [3.449, 8.094, 11.267], [2.778, 10.134, 8.151], [9.597, 8.882, 10.005], [1.266, 2.675, 8.041], [3.678, 4.028, 8.352], [6.469, 0.862, 6.655], [1.623, 4.675, 11.708], [5.378, 10.298, 12.194], [10.439, 1.893, 11.31], [7.447, 4.266, 7.916], [7.717, 10.283, 6.599], [4.834, 8.659, 7.364], [3.55, 8.438, 5.071], [6.63, 1.487, 9.818], [1.484, 5.181, 6.761], [7.299, 7.582, 7.349], [2.62, 2.308, 11.411], [8.207, 9.207, 9.196], [9.521, 9.833, 11.356], [5.354, 0.035, 5.73], [4.029, 9.525, 11.749], [2.321, 7.546, 5.694], [2.011, 7.855, 11.882], [2.872, 1.442, 14.901], [3.677, 4.384, 22.878], [6.123, 7.878, 22.925], [8.232, 0.826, 19.187], [6.442, 6.126, 21.113], [7.559, 0.878, 21.393], [2.678, 8.832, 14.533], [3.722, 6.123, 20.917], [2.588, 5.679, 14.362], [2.61, 7.968, 19.247], [8.976, 9.626, 20.916], [7.56, 4.377, 21.399], [8.93, 7.878, 22.874], [3.676, 0.879, 22.868], [2.311, 7.875, 21.395], [6.118, 0.873, 22.918], [1.278, 4.29, 17.515], [1.007, 2.968, 13.659], [4.991, 0.955, 18.446], [9.043, 9.473, 18.741], [7.562, 5.998, 17.305], [8.924, 0.88, 22.87], [5.524, 9.253, 15.887], [1.291, 8.125, 17.584], [10.224, 6.126, 22.502], [0.304, 9.916, 17.916], [2.311, 4.377, 21.399], [4.976, 9.624, 22.497], [6.441, 2.628, 21.111], [1.196, 9.626, 21.115], [6.513, 4.355, 16.466], [5.015, 7.74, 18.198], [6.122, 4.373, 22.929], [10.206, 4.708, 18.656], [8.97, 2.631, 20.917], [4.973, 6.124, 22.505], [2.308, 0.878, 21.397], [3.721, 2.634, 20.918], [8.811, 6.143, 18.846], [7.562, 7.876, 21.398], [3.888, 2.624, 18.758], [1.192, 6.125, 21.108], [2.545, 2.698, 17.314], [2.288, 6.156, 17.408], [10.441, 2.486, 17.634], [8.862, 2.752, 18.807], [8.928, 4.384, 22.875], [3.724, 9.624, 20.912], [1.191, 2.626, 21.108], [2.564, 0.844, 19.284], [7.737, 7.941, 19.275], [2.576, 4.379, 19.298], [7.803, 2.829, 17.104], [0.984, 4.955, 13.75], [10.264, 7.627, 18.792], [10.223, 9.625, 22.504], [3.823, 6.125, 18.731], [0.873, 7.874, 22.925], [0.867, 0.878, 22.926], [4.973, 2.626, 22.504], [4.946, 4.401, 18.131], [0.871, 4.374, 22.925], [7.743, 4.371, 19.368], [3.68, 7.877, 22.867], [3.952, 9.802, 18.78], [10.222, 2.627, 22.502], [6.486, 7.721, 16.637], [7.988, 7.409, 14.936], [3.871, 10.07, 15.187], [6.447, 9.625, 21.105], [8.97, 6.128, 20.916], [4.53, 5.331, 14.145], [8.021, 4.23, 15.039], [8.46, 1.091, 12.918], [4.911, 0.607, 13.554], [1.335, 1.01, 17.394], [9.401, 2.91, 15.726], [5.62, 6.187, 15.679], [6.214, 5.379, 12.894], [1.212, 8.909, 13.304], [2.841, 9.754, 17.1], [4.359, 2.422, 13.898], [0.092, 7.473, 16.079], [10.494, 3.897, 10.819], [9.83, 9.05, 14.203], [8.423, 8.93, 16.787], [7.865, 5.771, 13.897], [8.244, 9.655, 13.238]]}, "structure_after_r2SCAN": {"cell_angstrom": [10.5, 10.5, 28.0], "elements": "Si Si O O Si O O Si O Si Si Si O O O O Si Si O O O O Si O O O O O Si O Si O O O O O Si O Si O Si O O O O O O O O O Si O Si Si Si Si O Si O O O O O Si Si O O O O O O Si O O O O O O Hf O O O O O Hf O O Hf O Hf O O Hf O O O Hf Hf O Hf Hf O O Hf O O O O Hf Hf O Hf Hf Hf O O O O Hf O O O O O O O Hf O Hf Hf O O Hf O O O O Hf Hf Hf O Hf O O Sc O O O Mg Sc O O Mg O Mg O Mg O O Mg Mg", "tags": "10011110111001011101001010100101101010011100011111101000111000010011101011221221211222222111112112122221121222212121111222111111212221212121112211111111111111111", "positions_angstrom": [[9.517, 8.448, 15.421], [10.06, 7.42, 6.17], [2.42, 7.739, 7.308], [3.57, 8.083, 9.646], [1.531, 1.724, 14.295], [0.588, 3.496, 9.194], [6.283, 5.672, 10.015], [6.4, 3.985, 6.716], [8.284, 1.283, 10.09], [3.159, 3.942, 11.363], [9.111, 0.981, 11.446], [7.18, 6.887, 5.864], [9.618, 8.591, 7.222], [4.131, 3.989, 12.645], [2.889, 2.609, 8.232], [0.429, 9.226, 9.12], [1.519, 1.334, 11.526], [7.259, 4.475, 9.52], [6.654, 5.325, 5.774], [0.544, 4.674, 15.616], [2.307, 5.9, 5.513], [6.117, 7.909, 5.133], [6.159, 6.342, 11.508], [0.992, 3.598, 6.706], [3.926, 4.256, 9.959], [8.722, 7.001, 5.304], [9.837, 7.347, 10.334], [6.251, 1.048, 8.28], [8.091, 9.01, 7.586], [4.708, 7.018, 11.717], [3.432, 8.661, 8.158], [1.81, 0.206, 10.473], [6.62, 9.308, 12.5], [0.709, 1.144, 8.154], [5.77, 0.808, 10.887], [4.889, 4.062, 7.286], [9.008, 6.292, 11.189], [2.571, 5.163, 7.987], [4.986, 8.916, 5.758], [9.767, 5.721, 12.524], [1.425, 10.453, 8.929], [0.468, 1.431, 15.435], [0.806, 8.001, 5.266], [0.138, 6.085, 6.931], [6.625, 2.439, 6.135], [5.372, 3.819, 15.154], [6.584, 3.111, 10.025], [7.659, 7.078, 11.605], [1.488, 0.639, 13.01], [8.702, 4.886, 10.316], [3.512, 8.117, 11.28], [2.778, 10.134, 8.151], [9.622, 8.913, 9.968], [1.266, 2.675, 8.041], [3.678, 4.028, 8.352], [6.469, 0.862, 6.655], [1.771, 4.779, 11.659], [5.463, 10.313, 12.158], [10.483, 1.931, 11.332], [7.447, 4.266, 7.916], [7.717, 10.283, 6.599], [4.834, 8.659, 7.364], [3.55, 8.438, 5.071], [6.695, 1.503, 9.792], [1.484, 5.181, 6.761], [7.299, 7.582, 7.349], [2.676, 2.388, 11.342], [8.212, 9.225, 9.189], [9.566, 9.858, 11.318], [5.354, 0.035, 5.73], [4.082, 9.553, 11.764], [2.321, 7.546, 5.694], [2.098, 7.856, 11.953], [3.055, 1.612, 14.84], [4.012, 4.656, 22.776], [6.457, 8.15, 22.824], [8.536, 1.09, 19.097], [6.776, 6.398, 21.012], [7.893, 1.151, 21.292], [2.794, 8.961, 14.58], [4.056, 6.395, 20.816], [2.798, 5.796, 14.307], [2.9, 8.232, 19.14], [9.31, 9.898, 20.815], [7.894, 4.65, 21.298], [9.264, 8.151, 22.773], [4.01, 1.151, 22.767], [2.645, 8.148, 21.294], [6.452, 1.146, 22.817], [1.554, 4.554, 17.406], [1.126, 3.143, 13.616], [5.276, 1.22, 18.336], [9.336, 9.731, 18.637], [7.849, 6.24, 17.187], [9.258, 1.153, 22.768], [5.726, 9.43, 15.775], [1.575, 8.376, 17.461], [10.558, 6.398, 22.401], [0.58, 10.169, 17.793], [2.645, 4.65, 21.298], [5.31, 9.896, 22.396], [6.775, 2.901, 21.01], [1.53, 9.899, 21.014], [6.79, 4.567, 16.386], [5.305, 7.959, 18.098], [6.456, 4.646, 22.828], [10.506, 4.991, 18.554], [9.304, 2.904, 20.816], [5.307, 6.397, 22.404], [2.642, 1.15, 21.296], [4.055, 2.906, 20.817], [9.101, 6.41, 18.736], [7.897, 8.148, 21.297], [4.172, 2.889, 18.648], [1.526, 6.398, 21.007], [2.83, 2.967, 17.208], [2.572, 6.414, 17.302], [10.741, 2.751, 17.566], [9.16, 3.02, 18.716], [9.262, 4.656, 22.774], [4.058, 9.896, 20.811], [1.525, 2.899, 21.006], [2.863, 1.116, 19.185], [8.037, 8.2, 19.181], [2.869, 4.641, 19.197], [8.092, 3.07, 17.03], [1.178, 5.156, 13.668], [10.56, 7.902, 18.69], [10.557, 9.898, 22.403], [4.096, 6.378, 18.637], [1.207, 8.146, 22.824], [1.201, 1.15, 22.825], [5.307, 2.899, 22.402], [5.232, 4.654, 18.042], [1.205, 4.646, 22.824], [8.047, 4.647, 19.269], [4.014, 8.149, 22.766], [4.244, 10.075, 18.69], [10.556, 2.899, 22.4], [6.722, 7.924, 16.53], [8.214, 7.665, 14.784], [4.038, 10.213, 15.118], [6.781, 9.897, 21.004], [9.304, 6.401, 20.815], [4.73, 5.444, 14.102], [8.255, 4.432, 14.942], [8.456, 1.11, 12.861], [5.046, 0.697, 13.482], [1.612, 1.274, 17.315], [9.66, 3.134, 15.646], [5.896, 6.374, 15.543], [6.368, 5.446, 12.832], [1.372, 9.062, 13.293], [3.108, 10.01, 17.039], [4.616, 2.542, 13.877], [0.306, 7.673, 16.006], [10.584, 3.962, 10.853], [10.036, 9.281, 14.136], [8.652, 9.144, 16.696], [8.009, 5.967, 13.821], [8.301, 9.672, 13.241]]}, "run_times": ["melt and quench of 2 cells with the learned potential PET-MAD, 64 runs (161 atoms): 1,972 to 5,791 s each on 4 vCPUs (AMD EPYC, Intel Xeon).", "r²SCAN relaxation, 128 runs (161 atoms): 85 to 767 s each on 16 vCPUs (AMD EPYC, Intel Xeon).", "HSE06 single point, 4 runs (161 atoms): 411 to 1,130 s each on 16 vCPUs (AMD EPYC, Intel Xeon)."]}